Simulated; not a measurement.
{"formula": "AgCuIn2Se4", "space_group": "I-42m", "property": "electronic permittivity and Born charges", "method": {"name": "HSE06 perturbation theory, with the ions held, on the structure from r²SCAN+rVV10", "program": "dft", "known_error": "In our tests of HSE06 on 19 crystals without moments, the electronic permittivity was typically 2% from the measured one, and at worst 35% too low."}, "notes": ["HSE06, or a U, can also open a gap in a crystal that is really a metal, and an insulator's response then doesn't apply to it.", "The structure's stability wasn't tested in HSE06.", "The remaining notes are on the crystal's structure and ground state.", "r²SCAN+rVV10 puts Cu's and Ag's filled d levels too high, so such a compound's gap is typically 0.6 to 1.1 eV too narrow, and can close."], "caution": "Some of these results are doubtful; see the notes after them.", "values": {"electronic_permittivity": null, "refractive_index": null, "principal_refractive_indices": null, "birefringence": null, "reflectance_below_the_gap": null, "electronic_polarisability_Å3_per_formula_unit": null, "electronic_permittivity_tensor": null, "born_charges_e": null}, "structure": {"cell": {"a": 5.921, "c": 11.774}, "sites": [["Ag", "2a", 0, 0, 0], ["Cu", "2b", 0, 0, 0.5], ["In", "4d", 0, 0.5, 0.25], ["Se", "8i", 0.2338, 0.2338, 0.3825]], "relaxed_in": "r²SCAN+rVV10", "starting_structure": "a calculated one from the Alexandria database"}, "ground_state": {"method": "r²SCAN+rVV10", "program": "dft", "energy_above_hull_meV_per_atom": 6, "magnetic_order": "none"}, "notes_on_the_results": {"notes": ["The numbers that follow are only as calculated, and are too unsure to count as results. The response to a field didn't converge with the k-points of our usual mesh, and no finer one was run.", "Electronic permittivity ε∞, with the ions held: 7.45 in the plane of a and b and 7.57 along c, with a mean of 7.49. Well below the gap and above the vibrations, the mean gives a refractive index of 2.736, and the birefringence is 0.023, with the higher index for a field along c.", "Born charges in e, as means over directions: Ag +1.23, Cu +1.09, In +2.87 (principal values +2.45, +3.08 and +3.08), Se −2.01 (principal values −2.82, −1.80 and −1.42).", "The crystal has no gap in r²SCAN+rVV10, and a separate run found one of 0.63 eV in HSE06.", "Where the gap without exact exchange is narrow or closed, as it is here, HSE06's electronic permittivity can be far off."]}, "run_times": {"this_property": ["HSE06 single point (8 atoms, 36 k-points): 19 s on 16 vCPUs (AMD EPYC).", "HSE06 DFPT permittivity and Born charges with their ground state (8 atoms, 36 k-points): 20 min on 16 vCPUs (AMD EPYC).", "Together these used 5.3 vCPU-hours."]}}